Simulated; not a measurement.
{"formula": "Ag2Zn3", "space_group": "R-3m", "property": "relaxed structure and formation energy", "method": {"name": "r²SCAN", "program": "dft", "known_error": "On alloys and other crystals with few anions or none in our tests, it missed measured formation enthalpies by 0.05 eV per atom and volumes by 1.5% on average. Its competing phases and elements may have used any of our builds. Put on one zero, their energies agreed within 0.13 meV per atom in nine of ten, but about one magnetic run in fifty ended in another state."}, "notes": ["A learned potential took the relaxation's first steps, and DFT finished it. No distortion of lower symmetry was looked for, except any that an order of spins or orbitals brings, so the crystal may be unstable against one.", "The hull is built from a list of measured and predicted phases of these elements, in the same method. Most of those were relaxed by a learned potential and then loosely by DFT, which in a few left the potential's cell as it was.", "In our tests the cohesive energies of 22 transition metals missed by 0.4 eV per atom on average, and a compound carries its elements' errors in proportion.", "The states at the Fermi level are averaged over about 0.1 eV.", "A label such as Zn1 counts that element's sites, in the structure's order.", "The formation energy is relative to fcc Ag and hcp Zn."], "structure": {"cell": {"a": 2.839, "c": 33.257}, "sites": [["Ag", "6c", 0, 0, 0.4006], ["Zn", "3a", 0, 0, 0], ["Zn", "6c", 0, 0, 0.1986]], "relaxed_in": "r²SCAN", "before_relaxation": {"source": "a calculated one from the Alexandria database", "space_group": "R-3m", "cell": {"a": 2.856, "c": 34.408}, "sites": [["Ag", "6c", 0, 0, 0.4003], ["Zn", "3a", 0, 0, 0], ["Zn", "6c", 0, 0, 0.1998]]}}, "values": {"formation_energy_eV_per_atom": -0.005, "energy_above_hull_meV_per_atom": 45, "cohesive_energy_eV_per_atom": 2.04, "band_gap_eV": 0.0, "states_at_fermi_level_per_eV_per_atom": 0.26, "unenhanced_sommerfeld_coefficient_mJ_per_K2_per_mol_of_atoms": 0.62, "density_g_per_cm3": 8.84, "volume_Å3_per_atom": 15.47, "magnetic_order": "none", "dimensions_of_bonding": 3, "is_polar": false, "nearest_neighbours_Å": {"Zn–Zn": 2.68, "Ag–Zn": 2.77}, "neighbours": {"Ag": "6 Zn (3 at 2.77 and 3 at 2.78 Å) and 6 Ag at 2.84 Å [cuboctahedron]", "Zn1": "6 Ag at 2.77 Å and 6 Zn at 2.84 Å [cuboctahedron]", "Zn2": "9 Zn (3 at 2.68 and 6 at 2.84 Å) and 3 Ag at 2.78 Å [cuboctahedron]"}, "lowest_mixture_of_other_formulas": [{"formula": "Ag6Zn7", "space_group": "R-3m", "share_of_atoms": 0.52, "formation_energy_eV_per_atom": -0.052, "structure_is_from": "Alexandria"}, {"formula": "AgZn2", "space_group": "Fd-3m", "share_of_atoms": 0.48, "formation_energy_eV_per_atom": -0.048, "structure_is_by_analogy": true}], "energy_above_that_mixture_meV_per_atom": 45}, "notes_on_the_results": {"notes": ["Another structure of this formula, one from Alexandria in space group C2/m, lies 13 meV per atom below the crystal. That structure has a formation energy of −0.018 eV per atom and 15.3 Å³ per atom, and is listed with 5 atoms in its primitive cell. On its own mesh of k-points, that structure's gap is zero in r²SCAN.", "No lower state came from starting with parallel spins."]}, "run_times": {"relaxation_and_ground_state": ["The learned potential PET-MAD, first guess at the structure, which DFT may not use (5 atoms): 13 s on 4 vCPUs (AMD EPYC).", "r²SCAN single point, 5 runs (5 atoms): from 6 s (432 k-points, light settings) to 15 s (1,352 k-points) on 4 vCPUs (Intel Xeon), summing to 46 s.", "r²SCAN relaxation (5 atoms, 675 k-points, 6 steps): 16 s on 4 vCPUs (Intel Xeon).", "r²SCAN relaxation (5 atoms, 1,352 k-points, 4 steps): 10 s on 16 vCPUs (Intel Xeon).", "r²SCAN single point with band energies (5 atoms, 675 k-points, bands at 280 k-points): 19 s on 4 vCPUs (Intel Xeon).", "Together these used 8.9 vCPU-minutes."]}}